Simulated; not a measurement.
{"formula": "Tl4Pa3NbO12", "space_group": "Im-3m", "property": "relaxed structure and formation energy", "method": {"name": "r²SCAN", "program": "dft", "known_error": "On compounds of Pa to Cm in our tests, with or without rVV10, it missed over 50 measured formation enthalpies by 0.07 to 0.08 eV per atom and 147 volumes by 2.2% on average. Its competing phases and elements may have used any of our builds. Put on one zero, their energies agreed within 0.13 meV per atom in nine of ten, but about one magnetic run in fifty ended in another state."}, "notes": ["A learned potential took the relaxation's first steps, and DFT finished it. No distortion of lower symmetry was looked for, except any that an order of spins or orbitals brings, so the crystal may be unstable against one.", "The values with spin–orbit coupling rest on a further run, with no atom moved. All the others leave it out. With Pa to Cm we haven't tested the coupling's effect on the formation energy against measurement, and it can differ much between functionals and between programs.", "The hull is built from a list of measured and predicted phases of these elements, in the same method. Most of those were relaxed by a learned potential and then loosely by DFT, which in a few left the potential's cell as it was.", "In our tests the cohesive energies of 22 transition metals missed by 0.4 eV per atom on average, and a compound carries its elements' errors in proportion.", "In our tests the cohesive energies of Th to Cm missed by up to 1 eV per atom.", "Without spin–orbit coupling, which lowers free atoms of Tl, Pb, Bi and Po, the cohesive energy is too high.", "A label such as O1 counts that element's sites, in the structure's order.", "Our list of phases has no other structure of this formula, so none was compared.", "Few compounds of Pa have been made, so a missing competing phase is likelier than usual.", "Protactinium has no stable isotope, so this crystal is radioactive.", "Where empty 5f levels set the gap, that in r²SCAN can be far narrower than a hybrid functional's, and we haven't tested it against measurement.", "With spin–orbit coupling a gap in r²SCAN is usually too narrow, so it needn't be nearer the real one than the gap without."], "caution": "Some of these results are doubtful; see the notes after them.", "structure": {"cell": {"a": 8.592}, "sites": [["Tl", "8c", 0.25, 0.25, 0.25], ["Pa", "6b", 0, 0.5, 0.5], ["Nb", "2a", 0, 0, 0], ["O", "12d", 0.25, 0, 0.5], ["O", "12e", 0.237, 0, 0]], "relaxed_in": "r²SCAN", "before_relaxation": {"source": "a calculated one from the Alexandria database", "space_group": "Im-3m", "cell": {"a": 8.662}, "sites": [["Tl", "8c", 0.25, 0.25, 0.25], ["Pa", "6b", 0, 0.5, 0.5], ["Nb", "2a", 0, 0, 0], ["O", "12d", 0.25, 0, 0.5], ["O", "12e", 0.2386, 0, 0]]}}, "values": {"formation_energy_eV_per_atom": -2.76, "energy_above_hull_meV_per_atom": 32, "cohesive_energy_eV_per_atom": 6.16, "band_gap_eV": 2.46, "density_g_per_cm3": 9.4, "volume_Å3_per_atom": 15.86, "magnetic_order": "none", "formation_energy_with_spin_orbit_eV_per_atom": -2.741, "band_gap_with_spin_orbit_eV": 2.28, "dimensions_of_bonding": 3, "is_polar": false, "nearest_neighbours_Å": {"Nb–O": 2.04, "Pa–O": 2.15, "Tl–O": 3.04}, "neighbours": {"Tl": "12 O at 3.04 Å [TlO₁₂ cuboctahedron]", "Pa": "6 O (4 at 2.15 and 2 at 2.26 Å) [PaO₆ octahedron]", "Nb": "6 O at 2.04 Å [NbO₆ octahedron]", "O1": "2 Pa at 2.15 Å (180° apart) and 4 Tl at 3.04 Å", "O2": "1 Nb at 2.04 Å, 1 Pa at 2.26 Å and 4 Tl at 3.04 Å"}, "shortest_distances_of_other_pairs_Å": {"Tl–Pa": 3.72, "Tl–Nb": 3.72}, "lowest_mixture_of_other_formulas": [{"formula": "TlPaO3", "space_group": "Pm-3m", "share_of_atoms": 0.75, "formation_energy_eV_per_atom": -2.948, "structure_is_from": "the Materials Project"}, {"formula": "TlNbO3", "space_group": "Cc", "share_of_atoms": 0.25, "formation_energy_eV_per_atom": -2.325, "structure_is_from": "the Materials Project"}], "energy_above_that_mixture_meV_per_atom": 32}, "notes_on_the_results": {"notes": ["Through its 12 O, Tl shares faces with 6 Tl, 6 Pa and 2 Nb, and corners with 12 Tl. Through its 6 O, Pa shares faces with 8 Tl, and corners with 4 Pa (Pa–O–Pa 180°) and 2 Nb. Through its 6 O, Nb shares faces with 8 Tl, and corners with 6 Pa.", "The formation energy is relative to hcp Tl, tetragonal Pa, bcc Nb and O₂ molecules.", "No moments survive from a start with parallel spins.", "Whether the band gap is direct is left open, since the calculated cell is nearly 4 copies of a smaller one, whose bands it folds together."]}, "run_times": {"relaxation_and_ground_state": ["The learned potential PET-MAD, first guess at the structure, which DFT may not use (20 atoms): 15 s on 4 vCPUs (AMD EPYC).", "r²SCAN single point, 3 runs (20 atoms): from 9 s (3×3×3 k-mesh) to 22 s (3×3×3 k-mesh, spin-polarised) on 4 vCPUs (Intel Xeon), summing to 46 s.", "r²SCAN relaxation (20 atoms, 3×3×3 k-mesh, 5 steps): 14 s on 4 vCPUs (Intel Xeon).", "r²SCAN single point with band energies, 2 runs (20 atoms, 3×3×3 k-mesh): 9 s (bands at 4 k-points) and 18 s (bands at 20 k-points) on 4 vCPUs (Intel Xeon).", "r²SCAN+SOC single point with band energies, 2 runs (20 atoms, 3×3×3 k-mesh): 11 s (bands at 9 k-points) and 16 s (with a search for the band edges over many further k-points) on 16 vCPUs (Intel Xeon).", "Together these used 14 vCPU-minutes."]}}